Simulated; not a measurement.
{"formula": "Sr3Mg2In9", "space_group": "Immm", "property": "Bader charges", "method": {"name": "r²SCAN, with Bader's analysis of the density", "program": "our DFT code", "known_error": "In our tests on over 100 crystals, our DFT code's and VASP's mean charges of an element differed by 0.01 e in the median, and by about 0.3 e at most, in perchlorates, where our DFT code's match a calculation with all the electrons."}, "notes": ["Sites are numbered by element in the order of the structure's list, and are given only where an element's atoms differ by 0.05 e or more.", "A Bader charge is not an oxidation state: in a salt it's usually smaller, and in an alloy it also counts how the atoms share the space.", "Our own script averages the atoms' charges, and gives any maximum of the density on a bond between two like atoms of a non-metal or metalloid to those atoms.", "Electrons between the atoms, as in an electride, count as an atom's unless the density has a maximum there."], "values": {"mean_charges_e": {"Sr": 1.34, "Mg": 1.36, "In": -0.75}, "charges_of_unlike_sites_e": {"In1": -1.12, "In2": -0.64, "In3": -0.76}, "mean_basin_volumes_Å3": {"Sr": 21.3, "Mg": 9.4, "In": 33.7}}, "structure": {"cell": {"a": 4.852, "b": 10.957, "c": 14.512}, "sites": [["Sr", "2a", 0, 0, 0], ["Sr", "4i", 0, 0, 0.2996], ["Mg", "4h", 0, 0.1879, 0.5], ["In", "2d", 0.5, 0, 0.5], ["In", "8l", 0, 0.2845, 0.1443], ["In", "8l", 0, 0.3667, 0.3448]], "relaxed_in": "r²SCAN", "starting_structure": "a calculated one from the Alexandria database"}, "ground_state": {"method": "r²SCAN", "program": "our DFT code", "energy_above_hull_meV_per_atom": 13, "magnetic_order": "none"}, "run_times": {"this_property": ["Our DFT code, r²SCAN single point with Bader charges (14 atoms, 288 k-points): 20 s on 16 vCPUs (AMD EPYC)."]}}